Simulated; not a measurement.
{"formula": "BaPtAs", "space_group": "P2_13", "property": "plasma frequency and Fermi velocity", "method": {"name": "r²SCAN+rVV10", "program": "The DFT code and BoltzTraP2 26.3.1", "known_error": "In our tests on 28 metals, its plasma frequencies missed the measured ones by 13% in the median and were mostly too high, most of all in the magnets Fe and FeSn, at 1.7 and 2.6 times the measured."}, "notes": ["BoltzTraP2 interpolated the bands from 121 irreducible k-points. The sums over the Fermi surface are at 300 K, without spin–orbit coupling. The plasma frequency is Drude's, unscreened. All electrons are taken to have one mean free path λ, which isn't calculated. Correlations that make electrons heavier are left out."], "caution": "The crystal's structure or ground state is in some doubt; see the notes after the results.", "values": {"plasma_frequency_eV": 1.51, "rms_fermi_velocity_1e5_m_per_s": 2.86, "resistivity_times_mean_free_path_1e-16_ohm_m2": 66.4}, "structure": {"cell": {"a": 6.728}, "sites": [["Ba", "4a", 0.1132, 0.1132, 0.1132], ["Pt", "4a", 0.4034, 0.4034, 0.4034], ["As", "4a", 0.8287, 0.8287, 0.8287]], "relaxed_in": "r²SCAN+rVV10", "starting_structure": "a calculated one from the Materials Project"}, "ground_state": {"method": "r²SCAN+rVV10", "program": "dft", "energy_above_hull_meV_per_atom": 0, "magnetic_order": "none"}, "notes_on_the_results": {"notes": ["The remaining notes are on the crystal's structure and ground state.", "Only estimates put some other structures of this formula higher, so one may still be lower. They rest partly on a stored DFT result in the DFT code's r²SCAN, shifted by a fit to the scale of the DFT code's r²SCAN+rVV10, and partly on a structure that a learned potential relaxed, and DFT didn't."]}, "run_times": {"this_property": ["r²SCAN+rVV10 single point with band energies (12 atoms, 128 k-points, bands at 22 k-points): 23 s on 4 vCPUs (AMD EPYC).", "r²SCAN+rVV10 single point with band energies, 4 runs (12 atoms, 128 k-points): from 14 s (bands at 48 k-points) to 38 s (bands at 320 k-points) on 16 vCPUs (AMD EPYC), summing to 1.9 min.", "BoltzTraP2, band interpolation and Boltzmann transport, 3 runs (12 atoms, 4 bands): from 2 s (22 irreducible k-points) to 3 s (121 irreducible k-points) on 4 vCPUs (AMD EPYC), summing to 8 s.", "Together these used 33 vCPU-minutes."]}}